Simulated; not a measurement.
{"formula": "WO3", "space_group": "Pnma", "property": "shifts of the vibrations at Γ with pressure", "method": {"name": "harmonic modes at Γ, from force constants by perturbation theory in r²SCAN, in cells with 2% less and more volume, with the shape and atoms relaxed", "program": "The DFT code, with our own scripts for the modes and their slopes", "known_error": "In our tests on 14 insulators without moments, half of 62 measured slopes, all under 10 cm⁻¹ per GPa, were met within 0.4, and nine in ten within 1.1."}, "notes": ["A Grüneisen parameter is −d ln ν/d ln V, and a slope is that times the frequency over the bulk modulus, both at zero pressure and 0 K.", "A line whose frequency is imaginary or zero is given no shift.", "In our tests, two codes' Grüneisen parameters differed by up to 0.15 for lines above 170 cm⁻¹, and mostly by up to 0.4 for those from 90 to 150, and none under 90 was compared. For a line near 90 cm⁻¹ that pressure softens fast, they were −5.9 and −4.4.", "Polar modes are taken at their transverse frequencies.", "A negative frequency is an imaginary one.", "The values leave out spin–orbit coupling.", "The remaining notes are on the crystal's structure and ground state.", "The gap in r²SCAN is typically 20 to 30% too narrow, by our tests.", "With spin–orbit coupling a gap in r²SCAN is usually too narrow, so it needn't be nearer the real one than the gap without."], "caution": "Some of these results are doubtful; see the notes after them.", "structure": {"cell": {"a": 5.334, "b": 7.464, "c": 5.241}, "sites": [["W", "4a", 0, 0, 0], ["O", "4c", 0.0076, 0.25, 0.0678], ["O", "8d", 0.2207, 0.0341, 0.7195]], "relaxed_in": "r²SCAN", "starting_structure": "a calculated one from the Materials Project"}, "values": {"highest_mode_slope_cm-1_per_GPa": null, "highest_mode_gruneisen_parameter": null, "least_gruneisen_parameter_of_modes_from_50_cm-1": null, "modes": [{"frequency_cm-1": -284, "symmetry": "B3u", "allowed_in": "infrared", "gruneisen_parameter": null, "slope_cm-1_per_GPa": null, "kinetic_energy_and_motion": "O 78%, W 22%; stretches W–O"}, {"frequency_cm-1": -274, "symmetry": "B2u", "allowed_in": "infrared", "gruneisen_parameter": null, "slope_cm-1_per_GPa": null, "kinetic_energy_and_motion": "O 75%, W 25%; stretches W–O"}, {"frequency_cm-1": -272, "symmetry": "B1u", "allowed_in": "infrared", "gruneisen_parameter": null, "slope_cm-1_per_GPa": null, "kinetic_energy_and_motion": "O 72%, W 28%; stretches W–O"}, {"frequency_cm-1": -198, "symmetry": "B2u", "allowed_in": "infrared", "gruneisen_parameter": null, "slope_cm-1_per_GPa": null, "kinetic_energy_and_motion": "W 55%, O 45%; stretches W–O"}, {"frequency_cm-1": -188, "symmetry": "Au", "allowed_in": "neither Raman nor infrared", "gruneisen_parameter": null, "slope_cm-1_per_GPa": null, "kinetic_energy_and_motion": "W 60%, O 40%"}, {"frequency_cm-1": -131, "symmetry": "Au", "allowed_in": "neither Raman nor infrared", "gruneisen_parameter": null, "slope_cm-1_per_GPa": null, "kinetic_energy_and_motion": "W 99%"}, {"frequency_cm-1": 92, "symmetry": "B2u", "allowed_in": "infrared", "gruneisen_parameter": null, "slope_cm-1_per_GPa": null, "kinetic_energy_and_motion": "W 51%, O 49%"}, {"frequency_cm-1": 98, "symmetry": "Au", "allowed_in": "neither Raman nor infrared", "gruneisen_parameter": null, "slope_cm-1_per_GPa": null, "kinetic_energy_and_motion": "O 53%, W 47%"}, {"frequency_cm-1": 100, "symmetry": "Ag", "allowed_in": "Raman", "gruneisen_parameter": null, "slope_cm-1_per_GPa": null, "kinetic_energy_and_motion": "O 100%"}, {"frequency_cm-1": 104, "symmetry": "B2g", "allowed_in": "Raman", "gruneisen_parameter": null, "slope_cm-1_per_GPa": null, "kinetic_energy_and_motion": "O 100%"}, {"frequency_cm-1": 133, "symmetry": "B1g", "allowed_in": "Raman", "gruneisen_parameter": null, "slope_cm-1_per_GPa": null, "kinetic_energy_and_motion": "O 100%"}, {"frequency_cm-1": 204, "symmetry": "B1u", "allowed_in": "infrared", "gruneisen_parameter": null, "slope_cm-1_per_GPa": null, "kinetic_energy_and_motion": "O 53%, W 47%"}, {"frequency_cm-1": 207, "symmetry": "B3u", "allowed_in": "infrared", "gruneisen_parameter": null, "slope_cm-1_per_GPa": null, "kinetic_energy_and_motion": "O 51%, W 49%"}, {"frequency_cm-1": 209, "symmetry": "Ag", "allowed_in": "Raman", "gruneisen_parameter": null, "slope_cm-1_per_GPa": null, "kinetic_energy_and_motion": "O 100%"}, {"frequency_cm-1": 223, "symmetry": "B3u", "allowed_in": "infrared", "gruneisen_parameter": null, "slope_cm-1_per_GPa": null, "kinetic_energy_and_motion": "O 51%, W 49%"}, {"frequency_cm-1": 228, "symmetry": "Au", "allowed_in": "neither Raman nor infrared", "gruneisen_parameter": null, "slope_cm-1_per_GPa": null, "kinetic_energy_and_motion": "O 74%, W 26%"}, {"frequency_cm-1": 243, "symmetry": "B1u", "allowed_in": "infrared", "gruneisen_parameter": null, "slope_cm-1_per_GPa": null, "kinetic_energy_and_motion": "O 77%, W 23%"}, {"frequency_cm-1": 276, "symmetry": "B3u", "allowed_in": "infrared", "gruneisen_parameter": null, "slope_cm-1_per_GPa": null, "kinetic_energy_and_motion": "O 71%, W 29%"}, {"frequency_cm-1": 310, "symmetry": "B1u", "allowed_in": "infrared", "gruneisen_parameter": null, "slope_cm-1_per_GPa": null, "kinetic_energy_and_motion": "O 89%"}, {"frequency_cm-1": 319, "symmetry": "B2u", "allowed_in": "infrared", "gruneisen_parameter": null, "slope_cm-1_per_GPa": null, "kinetic_energy_and_motion": "W 88%"}, {"frequency_cm-1": 334, "symmetry": "Ag", "allowed_in": "Raman", "gruneisen_parameter": null, "slope_cm-1_per_GPa": null, "kinetic_energy_and_motion": "O 100%"}, {"frequency_cm-1": 335, "symmetry": "Au", "allowed_in": "neither Raman nor infrared", "gruneisen_parameter": null, "slope_cm-1_per_GPa": null, "kinetic_energy_and_motion": "W 67%, O 33%"}, {"frequency_cm-1": 337, "symmetry": "B1u", "allowed_in": "infrared", "gruneisen_parameter": null, "slope_cm-1_per_GPa": null, "kinetic_energy_and_motion": "W 60%, O 40%"}, {"frequency_cm-1": 344, "symmetry": "B3g", "allowed_in": "Raman", "gruneisen_parameter": null, "slope_cm-1_per_GPa": null, "kinetic_energy_and_motion": "O 100%"}, {"frequency_cm-1": 351, "symmetry": "B1g", "allowed_in": "Raman", "gruneisen_parameter": null, "slope_cm-1_per_GPa": null, "kinetic_energy_and_motion": "O 100%"}, {"frequency_cm-1": 362, "symmetry": "B2g", "allowed_in": "Raman", "gruneisen_parameter": null, "slope_cm-1_per_GPa": null, "kinetic_energy_and_motion": "O 100%"}, {"frequency_cm-1": 377, "symmetry": "B1u", "allowed_in": "infrared", "gruneisen_parameter": null, "slope_cm-1_per_GPa": null, "kinetic_energy_and_motion": "W 51%, O 49%"}, {"frequency_cm-1": 406, "symmetry": "B3u", "allowed_in": "infrared", "gruneisen_parameter": null, "slope_cm-1_per_GPa": null, "kinetic_energy_and_motion": "O 65%, W 35%"}, {"frequency_cm-1": 438, "symmetry": "B3u", "allowed_in": "infrared", "gruneisen_parameter": null, "slope_cm-1_per_GPa": null, "kinetic_energy_and_motion": "O 65%, W 35%"}, {"frequency_cm-1": 448, "symmetry": "B2g", "allowed_in": "Raman", "gruneisen_parameter": null, "slope_cm-1_per_GPa": null, "kinetic_energy_and_motion": "O 100%"}, {"frequency_cm-1": 456, "symmetry": "B3g", "allowed_in": "Raman", "gruneisen_parameter": null, "slope_cm-1_per_GPa": null, "kinetic_energy_and_motion": "O 100%"}, {"frequency_cm-1": 462, "symmetry": "Ag", "allowed_in": "Raman", "gruneisen_parameter": null, "slope_cm-1_per_GPa": null, "kinetic_energy_and_motion": "O 100%"}, {"frequency_cm-1": 464, "symmetry": "B2g", "allowed_in": "Raman", "gruneisen_parameter": null, "slope_cm-1_per_GPa": null, "kinetic_energy_and_motion": "O 100%"}, {"frequency_cm-1": 467, "symmetry": "Au", "allowed_in": "neither Raman nor infrared", "gruneisen_parameter": null, "slope_cm-1_per_GPa": null, "kinetic_energy_and_motion": "O 99%; stretches W–O"}, {"frequency_cm-1": 528, "symmetry": "B2u", "allowed_in": "infrared", "gruneisen_parameter": null, "slope_cm-1_per_GPa": null, "kinetic_energy_and_motion": "O 100%; stretches W–O"}, {"frequency_cm-1": 534, "symmetry": "B1g", "allowed_in": "Raman", "gruneisen_parameter": null, "slope_cm-1_per_GPa": null, "kinetic_energy_and_motion": "O 100%; stretches W–O"}, {"frequency_cm-1": 538, "symmetry": "Au", "allowed_in": "neither Raman nor infrared", "gruneisen_parameter": null, "slope_cm-1_per_GPa": null, "kinetic_energy_and_motion": "O 100%; stretches W–O"}, {"frequency_cm-1": 550, "symmetry": "B3g", "allowed_in": "Raman", "gruneisen_parameter": null, "slope_cm-1_per_GPa": null, "kinetic_energy_and_motion": "O 100%; stretches W–O"}, {"frequency_cm-1": 565, "symmetry": "B3u", "allowed_in": "infrared", "gruneisen_parameter": null, "slope_cm-1_per_GPa": null, "kinetic_energy_and_motion": "O 100%; stretches W–O"}, {"frequency_cm-1": 568, "symmetry": "B2u", "allowed_in": "infrared", "gruneisen_parameter": null, "slope_cm-1_per_GPa": null, "kinetic_energy_and_motion": "O 99%; stretches W–O"}, {"frequency_cm-1": 572, "symmetry": "B1u", "allowed_in": "infrared", "gruneisen_parameter": null, "slope_cm-1_per_GPa": null, "kinetic_energy_and_motion": "O 99%; stretches W–O"}, {"frequency_cm-1": 614, "symmetry": "Ag", "allowed_in": "Raman", "gruneisen_parameter": null, "slope_cm-1_per_GPa": null, "kinetic_energy_and_motion": "O 100%; stretches W–O"}, {"frequency_cm-1": 976, "symmetry": "B1g", "allowed_in": "Raman", "gruneisen_parameter": null, "slope_cm-1_per_GPa": null, "kinetic_energy_and_motion": "O 100%; stretches W–O"}, {"frequency_cm-1": 1025, "symmetry": "B2g", "allowed_in": "Raman", "gruneisen_parameter": null, "slope_cm-1_per_GPa": null, "kinetic_energy_and_motion": "O 100%; stretches W–O"}, {"frequency_cm-1": 1063, "symmetry": "B3g", "allowed_in": "Raman", "gruneisen_parameter": null, "slope_cm-1_per_GPa": null, "kinetic_energy_and_motion": "O 100%; stretches W–O"}], "bulk_modulus_GPa": 44, "percent_change_of_axes_for_1_percent_of_volume": {"a": 0.23, "b": 0.3, "c": 0.48}}, "measured": ["Measured on WO3 (P21/c): bulk modulus 27 GPa."], "ground_state": {"method": "r²SCAN", "program": "dft", "energy_above_hull_meV_per_atom": 40, "magnetic_order": "none"}, "notes_on_the_results": {"notes": ["The line at 204 cm⁻¹ moves too unevenly on the two sides to have a single slope. Squeezing and stretching give Grüneisen parameters of −1.35 and −2.27. Any other figure for such a line is the mean of the two sides', and counts as no value.", "An imaginary frequency means that in r²SCAN the crystal would distort along that vibration. Moving the atoms along the vibration at 284i cm⁻¹ would lower the space group to Pmc2_1.", "No shift counts as a value, since the structure is unstable as calculated.", "Its harmonic spectrum, by frozen waves, has a mode of 283i cm⁻¹ at Γ, so the crystal may distort at 0 K, and all of this is for the undistorted structure.", "The remaining notes are on the crystal's structure and ground state.", "The crystal lies 40 meV per atom above another structure of this formula, a measured one (COD 2106293) in space group P-1."]}, "run_times": {"this_property": ["r²SCAN relaxation in a fixed cell, 8 runs (16 atoms, 200 k-points): from 9 s (2 steps) to 13 s (4 steps) on 16 vCPUs (AMD EPYC), summing to 90 s.", "r²SCAN DFPT Γ-point phonons with their ground state, 3 runs (16 atoms, 120 k-points): 47 s to 2.0 min each on 16 vCPUs (Intel Xeon), summing to 4.2 min.", "Together these used 91 vCPU-minutes."]}}